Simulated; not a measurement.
{"formula": "ZnAl2Te2Se2", "space_group": "C2", "property": "effective masses", "method": {"name": "r²SCAN+rVV10 without spin–orbit coupling or phonons, as the bare bands' conductivity masses, averaged over each edge's carriers at 300 K", "program": "The DFT code and BoltzTraP2 26.3.1", "known_error": "In our tests against HSE06 with spin–orbit coupling, r²SCAN's mean masses were 8% off for the electrons of 12 semiconductors and 13% off for the holes of nine, which were mostly too light."}, "notes": ["A carrier's mass is the harmonic mean over directions.", "The distance to the next band is the least at one k-point, among the states within 0.1 eV of the edge.", "Spin–orbit coupling on its heavy atoms can change the masses markedly.", "Coordinates of k are in the reciprocal axes of the conventional cell.", "The remaining notes are on the crystal's structure and ground state.", "The gap in r²SCAN+rVV10 is typically 20 to 30% too narrow, by our tests.", "With spin–orbit coupling a gap in r²SCAN+rVV10 is usually too narrow, so it needn't be nearer the real one than the gap without."], "caution": "Some of these results are doubtful; see the notes after them.", "values": {"electron_mass_mₑ": 0.26, "electron_masses_by_direction_mₑ": {"at 2° from a": 0.18, "along b": 0.3, "at 2° from the normal to the ab plane": 0.35}, "electron_density_of_states_mass_mₑ": 0.37, "effective_density_of_conduction_states_at_300_K_per_cm3": 5.6e+18, "conduction_bottom_at": "zone-boundary point k = (1, 0, −0.5)", "distance_to_the_next_conduction_band_eV": 0.62, "hole_mass_mₑ": 0.62, "hole_masses_by_direction_mₑ": {"along a": 0.23, "along b": 2.3, "normal to the ab plane": 19}, "hole_density_of_states_mass_mₑ": 3.5, "effective_density_of_valence_states_at_300_K_per_cm3": 1.7e+20, "valence_top_at": "Γ", "distance_to_the_next_valence_band_eV": 0.3}, "structure": {"cell": {"a": 8.093, "b": 11.251, "c": 5.802, "beta": 133.95}, "sites": [["Zn", "2a", 0, 0, 0], ["Al", "2a", 0, 0.4973, 0], ["Al", "2b", 0, 0.2659, 0.5], ["Te", "4c", 0.229, 0.6386, 0.4951], ["Se", "4c", 0.2446, 0.3739, -0.0015]], "relaxed_in": "r²SCAN+rVV10", "starting_structure": "a calculated one from the Open Quantum Materials Database"}, "ground_state": {"method": "r²SCAN+rVV10", "program": "dft", "energy_above_hull_meV_per_atom": 21, "magnetic_order": "none"}, "notes_on_the_results": {"notes": ["HSE06 puts the conduction bottom at Γ, so the electrons' masses may differ from these."]}, "run_times": {"this_property": ["r²SCAN+rVV10 single point with band energies, 2 runs (7 atoms, 48 k-points): 10 s (bands at 1 k-point) and 21 s (bands at 88 k-points) on 4 vCPUs (AMD EPYC).", "r²SCAN+rVV10 single point with band energies, 4 runs (7 atoms, 48 k-points): from 12 s (bands at 266 k-points) to 18 s (bands at 320 k-points) on 16 vCPUs (AMD EPYC), summing to 62 s.", "BoltzTraP2, band interpolation and Boltzmann transport (7 atoms, 4 bands, 614 irreducible k-points): 5 s on 4 vCPUs (Intel Xeon).", "Together these used 19 vCPU-minutes."]}}